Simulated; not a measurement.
{"formula": "LaRhAuAl2", "space_group": "P4/nmm", "property": "Bader charges", "method": {"name": "r²SCAN, with Bader's analysis of the density", "program": "our DFT code", "known_error": "In our tests on over 100 crystals, our DFT code's and VASP's mean charges of an element differed by 0.01 e in the median, and by about 0.3 e at most, in perchlorates, where our DFT code's match a calculation with all the electrons."}, "notes": ["Sites are numbered by element in the order of the structure's list, and are given only where an element's atoms differ by 0.05 e or more.", "A Bader charge is not an oxidation state: in a salt it's usually smaller, and in an alloy it also counts how the atoms share the space.", "Our own script averages the atoms' charges, and gives any maximum of the density on a bond between two like atoms of a non-metal or metalloid to those atoms.", "Electrons between the atoms, as in an electride, count as an atom's unless the density has a maximum there.", "The values leave out spin–orbit coupling."], "structure": {"origin_choice": 2, "cell": {"a": 4.38, "c": 10.297}, "sites": [["La", "2c", 0.25, 0.25, 0.239], ["Rh", "2a", 0.75, 0.25, 0], ["Au", "2c", 0.25, 0.25, 0.6374], ["Al", "2b", 0.75, 0.25, 0.5], ["Al", "2c", 0.25, 0.25, 0.8895]], "relaxed_in": "r²SCAN", "starting_structure": "a calculated one from the Open Quantum Materials Database"}, "values": {"mean_charges_e": {"La": 1.61, "Rh": -1.95, "Au": -2.9, "Al": 1.62}, "charges_of_unlike_sites_e": {"Al1": 1.56, "Al2": 1.69}, "mean_basin_volumes_Å3": {"La": 21.6, "Rh": 25.5, "Au": 34.5, "Al": 8.6}}, "ground_state": {"method": "r²SCAN", "program": "our DFT code", "energy_above_hull_meV_per_atom": 38, "magnetic_order": "none"}, "run_times": {"this_property": ["Our DFT code, r²SCAN single point with Bader charges (10 atoms, 432 k-points): 62 s on 4 vCPUs (Intel Xeon)."]}}